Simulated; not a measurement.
{"formula": "FrK2At3", "space_group": "P-3m1", "property": "electric field gradients and quadrupole couplings", "method": {"name": "r²SCAN+rVV10", "program": "dft", "known_error": "In our tests on 74 crystals, 83 quadrupole couplings of various elements lay typically 10% from the measured ones, and within 25% four times in five, though small ones can be far off."}, "notes": ["The gradients are for atoms at rest. Vzz is the tensor's principal value of largest size. A coupling is the size of eQVzz/h, for the isotope's tabulated quadrupole moment Q (Stone, IAEA, INDC(NDS)-0833, 2021). A site's number counts its element's sites in the structure's order.", "Spin–orbit coupling is left out, which can move the gradients at and beside At. In our tests it moved some heavy elements' by next to nothing, and Bi's in Bi₂Se₃ by over half.", "We haven't compared a gradient at Fr, At1 and At2 with measurement, so the known error doesn't cover it.", "The remaining notes are on the crystal's structure and ground state.", "Nearly all the compounds of At and Fr from which the hull is built are copies of like elements' compounds, so a missing competing phase is likelier than usual.", "Spin–orbit coupling, left out unless a result names it, is strong in At. In our r²SCAN tests it raised four astatides' formation energies by 0.2 eV per At atom, lowered KAtF₄'s by as much, and narrowed the astatides' gaps by up to 0.9 eV.", "The gap in r²SCAN+rVV10 is typically 20 to 30% too narrow, by our tests.", "With spin–orbit coupling a gap in r²SCAN+rVV10 is usually too narrow, so it needn't be nearer the real one than the gap without."], "values": {"sites": {"Fr": {"Vzz_1e21_V_per_m2": -10.2, "asymmetry": 0.0}, "K": {"Vzz_1e21_V_per_m2": 0.25, "asymmetry": 0.0, "Vzz_axis": "along c", "isotope": "39K", "quadrupole_coupling_size_MHz": 0.37, "highest_NQR_line_MHz": 0.185}, "At1": {"Vzz_1e21_V_per_m2": -5.22, "asymmetry": 0.0}, "At2": {"Vzz_1e21_V_per_m2": 2.36, "asymmetry": 0.0}}}, "structure": {"cell": {"a": 5.222, "c": 13.064}, "sites": [["Fr", "1a", 0, 0, 0], ["K", "2d", "1/3", "2/3", 0.3471], ["At", "1b", 0, 0, 0.5], ["At", "2d", "1/3", "2/3", 0.8051]], "relaxed_in": "r²SCAN+rVV10", "starting_structure": "a guess, made by putting other elements into another crystal's structure, with its cell estimated from like compounds, by learned potentials and a fit to DFT's volumes"}, "ground_state": {"method": "r²SCAN+rVV10", "program": "dft", "energy_above_hull_meV_per_atom": 26, "magnetic_order": "none"}, "run_times": {"this_property": ["r²SCAN+rVV10 single point with electric field gradients (6 atoms, 144 k-points): 31 s on 4 vCPUs (Intel Xeon)."]}}